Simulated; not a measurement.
{"formula": "KV(HPO3)2", "space_group": "Cmc2_1", "property": "vacancy", "of": {"defect": "O vacancy", "site": ["O", "8b", 0.2383, 0.2463, 0.6983], "charge": 0}, "method": {"name": "r²SCAN+U (U = 1 eV on V) supercell, relaxed in a fixed cell", "program": "dft", "known_error": ""}, "notes": ["It is in a ferromagnetic supercell of 96 atoms that repeats every 10.6 Å.", "With a U, the energy of elemental O has a shift that is fitted to measured formation enthalpies.", "In the compound the chemical potential of O is at most its element's, and wherever it is lower, the vacancy costs less by as much.", "Only the neutral defect was calculated, though in a crystal with a gap a charged one may cost less.", "An element's sites are numbered in the order in which the structure lists them.", "The remaining notes are on the crystal's structure and ground state.", "In our tests on oxides, the gap in r²SCAN with a U missed measured ones by 0.5 eV on average, and was about as often too wide as too narrow.", "r²SCAN+U can choose the wrong magnetic order, or give one to a crystal that really has none.", "With a U, an order of the d orbitals can distort a crystal far more than it really does."], "caution": "Some of these results are doubtful; see the notes after them.", "structure": {"cell": {"a": 5.318, "b": 9.311, "c": 12.186}, "sites": [["K", "4a", 0, 0.1646, 0], ["V", "4a", 0, 0.1683, 0.2954], ["H", "4a", 0, 0.1674, 0.5506], ["H", "4a", 0, 0.4984, 0.7386], ["P", "4a", 0, 0.1661, 0.6649], ["P", "4a", 0, 0.4978, 0.8527], ["O", "4a", 0, 0.0089, 0.6975], ["O", "4a", 0, 0.3472, 0.394], ["O", "8b", 0.2358, 0.4175, 0.8924], ["O", "8b", 0.2383, 0.2463, 0.6983]], "relaxed_in": "r²SCAN+U (U = 1 eV on V)", "starting_structure": "a calculated one from the Materials Cloud three-dimensional crystals database, as copied in the data set Massive Atomic Diversity"}, "values": {"formation_energy_with_its_atom_put_in_its_element_eV": 5.01, "element_as": "O₂'s fitted energy", "change_of_net_moment_muB": 0.0}, "ground_state": {"method": "r²SCAN+U", "program": "dft", "energy_above_hull_meV_per_atom": 0, "magnetic_order": "ferromagnetic", "kind_of_order_is_decided_in_this_method": false}, "notes_on_the_results": {"notes": ["Of the sites that DFT relaxed, the cheapest is O4.", "Relaxing moves the nearest atom, P, by 0.29 Å inwards. The distances that shorten by 0.4 Å or more, to under 3.6 Å, are 1 P–V from 3.46 to 3.00 Å and 1 O–P from 3.86 to 3.45 Å.", "The crystal's gap in r²SCAN+U is 1.28 eV, and the vacancy leaves no level deep in it, and no free electrons or holes. Its filled levels lie in the valence band or near it, so any electrons that it frees lie that low, which doesn't rule out a deep donor.", "Taken as a simple anion's, the vacancy frees two electrons. A U can hold them on single atoms, so relaxations were started with them on chosen atoms, and with none chosen. In the lowest, no single atom with a U takes up much of them. Every start ended in that state. Other placements may be lower.", "A learned potential (PET-OMat) gave DFT its first guesses, and found no other low minimum by pushing the atoms around this vacancy. Also relaxed: O3, 0.02 eV higher (its largest move is P's 0.24 Å); O1, 0.03 eV higher (its largest move is H's 0.55 Å and its shortest new contact is P–V at 3.04 Å); O2, 0.04 eV higher (its largest move is P's 0.27 Å).", "The remaining notes are on the crystal's structure and ground state.", "The crystal's relaxation began in space group P6_3mc with 24 atoms in the primitive cell, and didn't keep that symmetry.", "The magnetic order is undecided, since the lowest states are too close to rank with confidence.", "The gap depends on the order: in r²SCAN+U and on the same k-points, another state, with opposed spins and no net moment, has a gap that is 0.33 eV wider."]}, "run_times": {"this_property": ["The learned potential PET-OMat, relaxations of a supercell with a vacancy (95 atoms, 4 defect positions): 5.3 min on 16 vCPUs (AMD EPYC).", "r²SCAN+U relaxation in a fixed cell, 13 runs (6 k-points, spin-polarised): from 77 s to 4.0 min (both of those: 95 atoms, 7 steps) on 16 vCPUs, summing to 27 min.", "r²SCAN+U single point (24 atoms, 24 k-points, spin-polarised): 15 s on 4 vCPUs (AMD EPYC).", "r²SCAN+U single point, 5 runs (spin-polarised): from 15 s (24 atoms, 108 k-points) to 3.0 min (95 atoms, 3×3×3 k-mesh) on 16 vCPUs (AMD EPYC), summing to 8.9 min.", "Together these used 11 vCPU-hours.", "Its runs, timed or not, include those on the perfect crystal, but not any shared ones behind its element's energy."]}}